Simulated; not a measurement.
{"formula": "LaNiCuGe2", "space_group": "P4/nmm", "property": "relaxed structure and formation energy", "method": {"name": "r²SCAN", "program": "dft", "known_error": "On alloys and other crystals with few anions or none in our tests, it missed measured formation enthalpies by 0.05 eV per atom and volumes by 1.5% on average. Its competing phases and elements may have used any of our builds. Put on one zero, their energies agreed within 0.13 meV per atom in nine of ten, but about one magnetic run in fifty ended in another state."}, "notes": ["A learned potential took the relaxation's first steps, and DFT finished it. No distortion of lower symmetry was looked for, except any that an order of spins or orbitals brings, so the crystal may be unstable against one.", "The hull is built from a list of measured and predicted phases of these elements, in the same method. Most of those were relaxed by a learned potential and then loosely by DFT, which in a few left the potential's cell as it was.", "In our tests the cohesive energies of 22 transition metals missed by 0.4 eV per atom on average, and a compound carries its elements' errors in proportion.", "The states at the Fermi level are averaged over about 0.1 eV.", "A label such as Ge1 counts that element's sites, in the structure's order.", "The formation energy is relative to double hcp La, ferromagnetic fcc Ni, fcc Cu and diamond Ge.", "Our list of phases has no other structure of this formula, so none was compared."], "values": {"formation_energy_eV_per_atom": -0.666, "energy_above_hull_meV_per_atom": 0, "cohesive_energy_eV_per_atom": 4.71, "band_gap_eV": 0.0, "states_at_fermi_level_per_eV_per_atom": 0.4, "unenhanced_sommerfeld_coefficient_mJ_per_K2_per_mol_of_atoms": 0.94, "density_g_per_cm3": 7.7, "volume_Å3_per_atom": 17.52, "magnetic_order": "none", "dimensions_of_bonding": 3, "is_polar": false, "nearest_neighbours_Å": {"Ni–Ge": 2.41, "Cu–Ge": 2.5, "La–Ge": 3.19}, "neighbours": {"La": "8 Ge (4 at 3.19 and 4 at 3.23 Å), 4 Ni at 3.25 Å and 4 Cu at 3.25 Å [1 more Ge at 3.83 Å]", "Ni": "5 Ge (4 at 2.41 and 1 at 2.42 Å) and 4 La at 3.25 Å", "Cu": "4 Ge at 2.50 Å, 4 Cu at 2.98 Å and 4 La at 3.25 Å", "Ge1": "4 Ni at 2.41 Å, 4 Ge at 2.98 Å and 4 La at 3.23 Å", "Ge2": "1 Ni at 2.42 Å, 4 Cu at 2.50 Å and 4 La at 3.19 Å"}, "shortest_distances_of_other_pairs_Å": {"Ni–Ni": 3.78}, "lowest_mixture_of_other_formulas": [{"formula": "LaCu2Ge2", "space_group": "I4/mmm", "share_of_atoms": 0.5, "formation_energy_eV_per_atom": -0.601, "structure_is_from": "the Materials Project"}, {"formula": "LaNi2Ge2", "space_group": "I4/mmm", "share_of_atoms": 0.5, "formation_energy_eV_per_atom": -0.701, "structure_is_from": "the Materials Project"}], "energy_above_that_mixture_meV_per_atom": -15}, "structure": {"origin_choice": 2, "cell": {"a": 4.217, "c": 9.851}, "sites": [["La", "2c", 0.25, 0.25, 0.2516], ["Ni", "2c", 0.25, 0.25, 0.6178], ["Cu", "2a", 0.75, 0.25, 0], ["Ge", "2b", 0.75, 0.25, 0.5], ["Ge", "2c", 0.25, 0.25, 0.8631]], "relaxed_in": "r²SCAN", "before_relaxation": {"source": "a calculated one from the Open Quantum Materials Database", "space_group": "P4/nmm", "origin_choice": 2, "cell": {"a": 4.239, "c": 9.91}, "sites": [["La", "2c", 0.25, 0.25, 0.2518], ["Ni", "2c", 0.25, 0.25, 0.6195], ["Cu", "2a", 0.75, 0.25, 0], ["Ge", "2b", 0.75, 0.25, 0.5], ["Ge", "2c", 0.25, 0.25, 0.8625]]}}, "notes_on_the_results": {"notes": ["The relaxed crystal is itself among the listed phases, one from OQMD.", "No lower state came from starting with parallel or opposed spins."]}, "run_times": {"relaxation_and_ground_state": ["The learned potential PET-OMat, first guess at the structure, which DFT may not use (10 atoms): 11 s on 4 vCPUs (AMD EPYC).", "r²SCAN single point, 10 runs: from 8 s (10 atoms, 196 k-points, light settings) to 47 s (20 atoms, 98 k-points, spin-polarised, light settings) on 4 vCPUs (AMD EPYC), summing to 3.3 min.", "r²SCAN single point, 2 runs (20 atoms, 108 k-points, spin-polarised, light settings): 19 to 22 s each on 16 vCPUs (AMD EPYC).", "r²SCAN relaxation (10 atoms, 256 k-points, 4 steps): 9 s on 16 vCPUs (AMD EPYC).", "r²SCAN single point with band energies (10 atoms, 256 k-points, bands at 126 k-points): 10 s on 16 vCPUs (AMD EPYC).", "Together these used 30 vCPU-minutes."]}}